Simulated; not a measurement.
{"material": "amorphous SiO₂/largely crystalline HfO₂ with an oxide layer of 75% Sr and 25% V", "family": "dipole layers between amorphous silica and largely crystalline hafnia", "design": {"dopant": "V", "codopant": "Sr", "share": 75}, "added_cations_1e14_per_cm2": {"Sr": 5.44, "V": 1.81}, "method": "Learned potentials made this structure. NEP89 quenched the two films, and PET-MAD relaxed them, and then, with every mass set to 25 u, melted the middle of the stack at 5000 K, held it at 3200 K for 4.5 ps, cooled it to 1400 K in 9 ps and then to 100 K, and relaxed it. r²SCAN at 500 eV (PAW, Γ point, dipole correction) then relaxed it for up to 12 steps, towards 0.12 eV/Å. Atoms tagged 0 stayed where the potentials put them, and those tagged 2 moved as one body. The undoped stacks' and crystalline oxides' values were calculated beforehand in the DFT code, with the same PAW files. A threshold shift is the vacuum step of a blank, which is the same stack with a layer of HfO₂, less this stack's.", "check_against_measurements": "This method missed its check: for six elements, differences between mean shifts were 0.32 V off, where 0.25 was allowed and predicting no change gives 0.44. That supports a large change's direction, and not its size. The other quantities are unchecked. Measured with Sr alone, in other stacks: the most negative of five caps of unknown dose (Kirsch et al., Applied Physics Letters, 2008), whose shifts were 0.25 to 0.6 V in size (Sivasubramani et al., VLSI Symposium 2007). No measured shift was compared for V.", "limits": "There is no silicon channel, gate metal or fixed charge, and the layer was put at the interface by hand. The potentials have no explicit long-range electrostatics. PET-MAD's energies favour large dipoles more than r²SCAN's do, so it probably exaggerates differences between layers. The slab's free faces can set its gap. The melt's height is fixed by an assumed volume for each oxide, which the added thickness mostly repeats.", "note": "This is one small glass. Its step scatters from glass to glass by 0.6 to 1.2 V, depending on the layer, so only the mean of many is a prediction. A state's shares are as the DFT code divides it among the atoms, and another division would give other shares.", "zero_of_the_shifts": "The blank only adds HfO₂ to HfO₂, which should shift nothing, yet its vacuum step lies 0.26 ± 0.05 V from that of the stack with no layer, for an unknown cause. So the zero of these shifts is unsure by about that much, and those from the blank were mostly more negative than the measured ones.", "threshold_shift_of_all_cells_V": {"mean": -0.966, "standard_error": 0.083, "cells": 128, "mean_from_the_stack_with_no_layer": -0.702}, "r2SCAN": {"vacuum_step_hafnia_less_silica_eV": -2.305, "slab_gap_eV": 1.215, "highest_filled_state_shares": {"Si": 0.04, "O": 0.95, "Hf": 0.0, "Sr": 0.01, "V": 0.0}, "lowest_empty_state_shares": {"Si": 0.0, "O": 0.24, "Hf": 0.04, "Sr": 0.0, "V": 0.73}, "threshold_shift_V": -0.097, "largest_force_left_eV_per_angstrom": 0.046, "dopants": {"Sr": {"effective_coordination_number": 4.74, "oxygen_bond_angstrom": 2.518, "share_of_its_oxygens_on_Si": 0.65, "share_of_its_oxygens_on_Hf": 0.42}, "V": {"effective_coordination_number": 3.63, "oxygen_bond_angstrom": 1.724, "share_of_its_oxygens_on_Si": 0.25, "share_of_its_oxygens_on_Hf": 0.5}}, "Si_O_Si_bridges": 39, "oxygens_on_one_Si": 18, "O_O_bonds": 0}, "structure_from_the_learned_potentials": {"cell_angstrom": [10.5, 10.5, 29.0], "elements": "Si O O O O O Si Si Si O O Si O O O O Si O Si O O Si Si O O O Si O O Si O O Si Si O Si O Si O O Si Si Si O O O O O Si O O O O O O O O O Si O O O Si O Si O Si O O O Si O Hf Hf Hf O O O O O O O O O O O O Hf Hf Hf O O Hf Hf Hf O Hf Hf O Hf Hf O O O O O Hf O O O Hf Hf O Hf O O O Hf O Hf O O O O O O O O Hf O O O O O O Hf Hf Hf O Hf O O O O O O Sr V O V O Sr Sr Sr O Sr O Sr O O O O O", "tags": "1110001011101001010110000001010001111000110010010101001010110110100101012222112221122111111211222121212111221111211122122111122222122121222111221111111111111111111", "positions_angstrom": [[8.919, 8.021, 13.795], [9.405, 5.204, 9.709], [4.767, 9.962, 10.009], [1.648, 9.165, 5.555], [3.771, 7.743, 5.177], [7.476, 1.032, 5.818], [0.052, 1.557, 11.476], [8.667, 5.42, 8.231], [0.082, 5.898, 14.953], [1.577, 1.206, 12.018], [6.929, 4.521, 14.815], [5.131, 8.196, 5.964], [1.577, 10.036, 14.041], [7.151, 5.95, 8.111], [3.136, 3.356, 7.12], [8.634, 2.548, 15.55], [9.757, 3.975, 6.208], [7.25, 8.269, 13.717], [4.71, 3.02, 7.092], [3.878, 3.084, 13.924], [1.617, 4.369, 9.265], [0.182, 9.459, 6.171], [2.316, 7.725, 5.873], [6.136, 0.165, 7.84], [9.752, 8.157, 5.833], [8.655, 4.036, 7.397], [6.038, 0.501, 6.28], [2.726, 9.238, 11.661], [9.465, 2.635, 5.403], [0.384, 4.594, 10.338], [4.958, 1.707, 6.154], [1.26, 6.576, 5.454], [10.224, 6.617, 6.018], [4.103, 8.797, 10.876], [0.844, 5.563, 11.484], [5.847, 2.698, 10.084], [9.981, 5.544, 16.421], [5.891, 5.716, 7.122], [1.317, 1.88, 8.422], [0.708, 3.971, 6.926], [6.293, 10.326, 9.426], [5.732, 5.656, 15.014], [0.189, 0.71, 8.58], [9.818, 6.382, 7.59], [7.369, 9.224, 9.72], [0.458, 9.828, 7.746], [9.933, 0.17, 5.455], [6.588, 1.256, 10.172], [9.016, 1.282, 6.171], [10.457, 3.094, 10.877], [6.062, 6.858, 5.948], [10.376, 0.515, 10.165], [9.345, 1.273, 7.792], [4.539, 5.926, 8.014], [3.619, 7.592, 9.868], [2.402, 7.455, 7.483], [9.558, 8.75, 12.552], [9.585, 5.311, 5.28], [2.384, 10.453, 12.702], [6.78, 3.884, 10.491], [4.741, 8.423, 7.535], [5.161, 8.221, 11.958], [7.356, 3.388, 15.985], [5.104, 2.772, 8.636], [6.379, 7.377, 12.621], [5.697, 9.625, 5.457], [1.774, 3.389, 7.991], [9.355, 8.819, 15.149], [5.662, 4.224, 6.522], [4.216, 5.104, 15.373], [3.788, 7.325, 8.29], [7.431, 6.645, 11.699], [4.36, 4.554, 23.383], [7.86, 9.806, 23.402], [6.109, 1.89, 22.287], [7.86, 0.774, 22.009], [2.586, 7.815, 20.08], [0.54, 7.782, 17.884], [6.111, 8.512, 23.771], [4.361, 3.301, 21.799], [7.863, 8.556, 21.816], [1.21, 7.108, 15.124], [4.534, 2.657, 11.19], [6.107, 5.701, 23.816], [6.106, 0.455, 23.823], [6.169, 4.549, 19.759], [7.721, 1.472, 18.308], [0.837, 9.112, 15.642], [4.478, 8.525, 19.688], [6.114, 5.95, 18.201], [6.132, 7.293, 20.2], [4.36, 0.774, 22.001], [9.889, 6.087, 18.291], [0.735, 3.474, 19.639], [4.359, 9.808, 23.398], [0.859, 0.775, 22.002], [0.859, 4.555, 23.389], [7.754, 3.226, 19.538], [4.362, 8.554, 21.815], [4.233, 3.176, 16.168], [7.858, 4.554, 23.387], [9.342, 6.422, 13.995], [2.609, 0.458, 23.819], [7.935, 6.928, 18.327], [6.41, 9.75, 19.455], [1.206, 5.206, 18.816], [2.611, 7.144, 22.296], [9.606, 3.262, 23.762], [9.582, 2.075, 20.127], [2.472, 9.506, 16.788], [4.506, 3.265, 19.6], [0.77, 8.691, 19.649], [9.612, 8.514, 23.772], [7.898, 8.369, 19.738], [6.046, 2.021, 20.152], [1.176, 0.068, 19.103], [7.86, 6.029, 22.003], [9.609, 1.892, 22.291], [4.593, 7.271, 18.201], [9.611, 7.145, 22.297], [2.611, 5.703, 23.816], [6.272, 1.947, 13.151], [6.132, 10.393, 16.925], [9.716, 7.323, 20.19], [2.684, 1.975, 16.214], [2.611, 3.262, 23.754], [0.855, 3.302, 21.805], [9.611, 0.457, 23.823], [2.61, 1.891, 22.285], [7.859, 3.302, 21.802], [6.199, 6.502, 16.268], [9.609, 5.702, 23.817], [0.861, 6.027, 22.003], [9.317, 9.698, 19.285], [0.86, 8.553, 21.815], [9.798, 0.89, 18.288], [0.86, 9.809, 23.398], [6.11, 7.145, 22.295], [6.108, 3.26, 23.756], [2.616, 0.672, 17.784], [4.594, 1.913, 18.009], [0.849, 4.612, 14.374], [4.361, 6.027, 21.998], [2.61, 8.515, 23.769], [7.336, 4.102, 17.497], [3.891, 0.489, 13.071], [2.656, 6.42, 17.189], [6.003, 0.605, 18.325], [4.098, 10.289, 18.892], [4.673, 2.051, 12.815], [9.324, 4.506, 19.465], [8.145, 4.36, 12.273], [0.496, 2.286, 14.993], [9.146, 7.982, 10.432], [6.022, 2.437, 15.906], [2.716, 5.341, 13.02], [2.618, 2.562, 20.021], [7.938, 0.435, 14.183], [5.498, 6.309, 13.546], [10.48, 0.258, 16.532], [4.294, 4.453, 17.916], [9.572, 1.537, 12.736], [0.641, 2.395, 17.992]]}, "structure_after_r2SCAN": {"cell_angstrom": [10.5, 10.5, 29.0], "elements": "Si O O O O O Si Si Si O O Si O O O O Si O Si O O Si Si O O O Si O O Si O O Si Si O Si O Si O O Si Si Si O O O O O Si O O O O O O O O O Si O O O Si O Si O Si O O O Si O Hf Hf Hf O O O O O O O O O O O O Hf Hf Hf O O Hf Hf Hf O Hf Hf O Hf Hf O O O O O Hf O O O Hf Hf O Hf O O O Hf O Hf O O O O O O O O Hf O O O O O O Hf Hf Hf O Hf O O O O O O Sr V O V O Sr Sr Sr O Sr O Sr O O O O O", "tags": "1110001011101001010110000001010001111000110010010101001010110110100101012222112221122111111211222121212111221111211122122111122222122121222111221111111111111111111", "positions_angstrom": [[8.939, 8.054, 13.599], [9.41, 5.205, 9.7], [4.678, 10.062, 9.93], [1.648, 9.165, 5.555], [3.771, 7.743, 5.177], [7.476, 1.032, 5.818], [0.04, 1.575, 11.437], [8.667, 5.42, 8.231], [0.142, 5.997, 14.738], [1.585, 1.269, 11.949], [6.924, 4.666, 14.609], [5.131, 8.196, 5.964], [1.511, 10.089, 13.95], [7.151, 5.95, 8.111], [3.136, 3.356, 7.12], [8.649, 2.74, 15.389], [9.757, 3.975, 6.208], [7.278, 8.298, 13.542], [4.71, 3.02, 7.092], [3.934, 3.134, 13.803], [1.634, 4.374, 9.261], [0.182, 9.459, 6.171], [2.316, 7.725, 5.873], [6.136, 0.165, 7.84], [9.752, 8.157, 5.833], [8.655, 4.036, 7.397], [6.038, 0.501, 6.28], [2.677, 9.288, 11.586], [9.465, 2.635, 5.403], [0.385, 4.599, 10.307], [4.958, 1.707, 6.154], [1.26, 6.576, 5.454], [10.224, 6.617, 6.018], [4.063, 8.879, 10.806], [0.852, 5.56, 11.452], [5.866, 2.712, 10.061], [9.981, 5.644, 16.188], [5.891, 5.716, 7.122], [1.317, 1.88, 8.422], [0.708, 3.971, 6.926], [6.246, 10.358, 9.422], [5.718, 5.792, 14.774], [0.189, 0.71, 8.58], [9.818, 6.382, 7.59], [7.269, 9.224, 9.759], [0.458, 9.828, 7.746], [9.933, 0.17, 5.455], [6.6, 1.271, 10.164], [9.016, 1.282, 6.171], [10.435, 3.102, 10.824], [6.062, 6.858, 5.948], [10.354, 0.509, 10.156], [9.345, 1.273, 7.792], [4.539, 5.926, 8.014], [3.611, 7.615, 9.862], [2.402, 7.455, 7.483], [9.608, 8.802, 12.39], [9.585, 5.311, 5.28], [2.348, 10.492, 12.638], [6.778, 3.914, 10.454], [4.741, 8.423, 7.535], [5.171, 8.369, 11.856], [7.355, 3.559, 15.791], [5.104, 2.772, 8.636], [6.403, 7.476, 12.409], [5.697, 9.625, 5.457], [1.774, 3.389, 7.991], [9.318, 8.792, 15.0], [5.662, 4.224, 6.522], [4.201, 5.243, 15.125], [3.788, 7.325, 8.29], [7.446, 6.736, 11.485], [4.298, 4.746, 23.11], [7.798, 9.998, 23.128], [6.047, 2.081, 22.013], [7.798, 0.966, 21.735], [2.529, 7.987, 19.814], [0.484, 7.943, 17.6], [6.049, 8.704, 23.497], [4.299, 3.493, 21.525], [7.801, 8.747, 21.542], [1.206, 7.247, 14.953], [4.546, 2.652, 11.145], [6.045, 5.893, 23.542], [6.044, 0.647, 23.549], [6.123, 4.735, 19.529], [7.635, 1.638, 18.065], [0.746, 9.207, 15.564], [4.414, 8.718, 19.406], [6.043, 6.139, 17.959], [6.055, 7.461, 19.924], [4.298, 0.965, 21.728], [9.826, 6.238, 18.024], [0.668, 3.624, 19.368], [4.297, 10.0, 23.125], [0.797, 0.967, 21.728], [0.797, 4.747, 23.115], [7.697, 3.411, 19.273], [4.3, 8.745, 21.541], [4.217, 3.321, 15.93], [7.796, 4.745, 23.113], [9.392, 6.453, 13.758], [2.547, 0.65, 23.546], [7.888, 7.081, 18.071], [6.356, 9.896, 19.159], [1.156, 5.35, 18.566], [2.549, 7.336, 22.022], [9.544, 3.454, 23.488], [9.509, 2.256, 19.862], [2.317, 9.82, 16.705], [4.465, 3.462, 19.355], [0.716, 8.86, 19.372], [9.55, 8.706, 23.498], [7.836, 8.525, 19.464], [5.988, 2.203, 19.9], [1.051, 0.257, 18.928], [7.798, 6.221, 21.73], [9.547, 2.084, 22.017], [4.526, 7.482, 17.913], [9.549, 7.337, 22.023], [2.549, 5.894, 23.543], [6.275, 1.852, 13.1], [6.016, 10.568, 16.66], [9.668, 7.492, 19.921], [2.63, 2.184, 16.054], [2.549, 3.454, 23.48], [0.793, 3.494, 21.531], [9.549, 0.649, 23.55], [2.548, 2.083, 22.011], [7.797, 3.494, 21.528], [6.152, 6.656, 16.027], [9.547, 5.894, 23.543], [0.799, 6.218, 21.729], [9.238, 9.833, 18.982], [0.798, 8.744, 21.541], [9.696, 1.039, 18.032], [0.798, 10.0, 23.124], [6.048, 7.336, 22.021], [6.046, 3.452, 23.482], [2.536, 0.983, 17.688], [4.546, 2.123, 17.782], [0.983, 4.726, 14.244], [4.299, 6.219, 21.724], [2.548, 8.706, 23.495], [7.331, 4.3, 17.289], [3.851, 0.498, 13.048], [2.626, 6.488, 16.932], [5.919, 0.78, 18.069], [4.056, 10.532, 18.721], [4.696, 2.015, 12.746], [9.288, 4.673, 19.222], [8.191, 4.49, 12.152], [0.488, 2.406, 14.798], [9.173, 8.09, 10.258], [6.029, 2.61, 15.765], [2.837, 5.351, 12.79], [2.566, 2.685, 19.738], [8.004, 0.47, 14.225], [5.499, 6.376, 13.283], [10.195, 0.376, 16.253], [4.277, 4.655, 17.682], [9.587, 1.564, 12.71], [0.629, 2.493, 17.744]]}, "run_times": ["melt and quench of 2 cells with the learned potential PET-MAD, 64 runs (163 atoms): 2,560 to 5,248 s each on 4 vCPUs (AMD EPYC, Intel Xeon).", "r²SCAN relaxation, 128 runs (163 atoms): 107 to 1,574 s each on 16 vCPUs (AMD EPYC, Intel Xeon).", "HSE06 single point, 4 runs (163 atoms): 439 to 1,027 s each on 16 vCPUs (AMD EPYC, Intel Xeon)."]}